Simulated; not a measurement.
{"formula": "Nb", "space_group": "Im-3m", "property": "orbital make-up of the electronic states", "method": {"name": "r²SCAN, with Löwdin's projections of the states", "program": "our DFT code", "known_error": "In our tests on 61 crystals, our DFT code and VASP agreed within 0.05 eV on a centre and 1 point on a share nine times in ten, but another choice of orbitals often changes a share by 10 to 60% of itself, and typically moves a centre by 0.1 eV, or by 0.3 for an early metal's d and 0.7 for a metal's p."}, "notes": ["Our DFT code projects the states on free atoms' orbitals, made orthogonal by Löwdin's method, and our own script averages over energy, so counts and shares are approximate.", "A shell's centre is the mean energy of the middle 80% of its filled states, over all its element's atoms, and its marks are the means around their 10% and 90% points. Its count includes its share of the bonds, so a formally empty shell has one too.", "Energies are from the Fermi level, and states are counted down to −17 eV. A shell may have gaps between its marks, so its centre is a mean and needn't be a level. Weight in a distant band can pull a mark far out, and the centre too.", "Densities of states are of both spins, and are converged to about 5%, except beside narrow peaks and in dips. Those at the Fermi level are averaged over about 0.1 eV, so beside a steep edge they take in its tail.", "The rest of the states lies in shells that aren't named, such as most elements' outer s, or in no orbital, as between the atoms. Most metals' empty p shells aren't projected on, so their neighbours' counts and shares take in part of that weight."], "structure": {"cell": {"a": 3.302}, "sites": [["Nb", "2a", 0, 0, 0]], "relaxed_in": "r²SCAN", "starting_structure": "a measured one from the Crystallography Open Database"}, "values": {"filled_shells": {"Nb 4d": {"electrons_per_atom": 4.2, "centre_eV": -1.64, "lower_mark_eV": -3.2, "upper_mark_eV": -0.3}}, "states_at_the_fermi_level_per_eV_per_atom": 1.42, "mean_states_per_eV_per_atom_in_ranges_from_the_fermi_level": {"−1.5 to 0 eV": 1.55, "−0.3 to 0 eV": 1.92, "0 to 0.3 eV": 1.19, "0 to 1.5 eV": 0.64}, "shares_at_the_fermi_level_percent": {"Nb 4d": 86, "the rest": 14}, "states_at_the_fermi_level_per_eV_per_atom_of_its_element": {"Nb 4d": 1.22}}, "ground_state": {"method": "r²SCAN", "program": "our DFT code", "energy_above_hull_meV_per_atom": 0, "magnetic_order": "none"}, "notes_on_the_results": {"notes": ["Within 1.5 eV of the Fermi level the density of states, per eV and atom and averaged over about 0.1 eV, is highest (2.26) at −1.45 eV. It stays above half of that from −1.73 to −0.93 eV. Within 1.5 eV of the Fermi level it is lowest (0.43) at +1.20 eV."]}, "run_times": {"this_property": ["Our DFT code, r²SCAN single point with density of states (1 atom, 15×15×15 k-mesh, 28×28×28 k-mesh for the density of states): 3 s on 4 vCPUs (AMD EPYC)."]}}